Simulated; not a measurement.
{"formula": "RuTeSe", "space_group": "P2_1/c", "property": "band gap", "method": {"name": "HSE06, without phonons or spin–orbit coupling, but for the values that name the coupling", "program": "dft", "known_error": "In our tests on 13 compounds of Ru, Rh or Os without moments, to which it gave under 2.3 eV, HSE06's gap was always wider than the measured one, by 0.35 eV on average."}, "notes": ["HSE06's band edges were sought on its k-mesh, at points where the ground state's bands lie at or near their edges, and where its own levels pointed to a narrower gap. So a place that symmetry doesn't fix is usually taken from those bands, and is only rough.", "The change that spin–orbit coupling makes to the gap is from HSE06 made self-consistent with it.", "Coordinates of k are in the reciprocal axes of the conventional cell."], "caution": "The crystal's structure or ground state is in some doubt; see the notes after the results.", "values": {"band_gap_eV": 1.27, "gap_type": "indirect", "valence_top_at": "near k = (0.4, 0, −0.39)", "conduction_bottom_at": "near k = (0, 0.28, 0)", "least_direct_gap_eV": 1.76, "least_direct_gap_at": "near k = (0.3, 0.23, −0.32)", "band_gap_with_spin_orbit_eV": 1.24, "least_direct_gap_with_spin_orbit_eV": 1.76}, "structure": {"cell": {"a": 6.434, "b": 6.222, "c": 6.444, "beta": 105.36}, "sites": [["Ru", "4e", 0.2413, 0.0063, 0.2459], ["Te", "4e", 0.3533, 0.6285, 0.1435], ["Se", "4e", 0.14, 0.1292, 0.8572]], "relaxed_in": "r²SCAN", "starting_structure": "a calculated one from the Alexandria database"}, "ground_state": {"method": "r²SCAN", "program": "dft", "energy_above_hull_meV_per_atom": 22, "band_gap_eV": 0.73, "band_gap_with_spin_orbit_eV": 0.68, "magnetic_order": "none"}, "notes_on_the_results": {"notes": ["The remaining notes are on the crystal's structure and ground state.", "Another structure of this formula, one from the Materials Project in space group P2_13, lies 6 meV per atom below the crystal."]}, "run_times": {"this_property": ["HSE06 single point with band energies, 2 runs (12 atoms): 20 s (20 k-points, bands at 4 k-points) and 41 s (72 k-points, bands at 10 k-points) on 16 vCPUs (AMD EPYC).", "HSE06+SOC single point with band energies (12 atoms, 20 k-points, bands at 4 k-points): 87 s on 32 vCPUs (AMD EPYC).", "Together these used 63 vCPU-minutes."]}}